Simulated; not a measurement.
{"formula": "CsZnRhF6", "space_group": "Imma", "property": "Bader charges", "method": {"name": "r²SCAN, with Bader's analysis of the density", "program": "our DFT code", "known_error": "In our tests on over 100 crystals, our DFT code's and VASP's mean charges of an element differed by 0.01 e in the median, and by about 0.3 e at most, in perchlorates, where our DFT code's match a calculation with all the electrons."}, "notes": ["Sites are numbered by element in the order of the structure's list, and are given only where an element's atoms differ by 0.05 e or more.", "A Bader charge is not an oxidation state: in a salt it's usually smaller, and in an alloy it also counts how the atoms share the space.", "Our own script averages the atoms' charges, and gives any maximum of the density on a bond between two like atoms of a non-metal or metalloid to those atoms.", "The remaining notes are on the crystal's structure and ground state.", "In our tests on compounds of Rh, Ir, Pd, Pt or Au with oxygen or a halogen, the gap in r²SCAN was typically 30 to 50% narrower than HSE06's, which may itself be too wide."], "structure": {"cell": {"a": 7.321, "b": 7.357, "c": 10.574}, "sites": [["Cs", "4e", 0, 0.25, 0.6383], ["Zn", "4a", 0, 0, 0], ["Rh", "4c", 0.25, 0.25, 0.25], ["F", "4e", 0, 0.25, 0.3244], ["F", "4e", 0, 0.25, 0.9349], ["F", "16j", 0.2013, 0.0526, 0.128]], "relaxed_in": "r²SCAN", "starting_structure": "a calculated one from the Alexandria database"}, "values": {"mean_charges_e": {"Cs": 0.95, "Zn": 1.54, "Rh": 1.68, "F": -0.7}, "charges_of_unlike_sites_e": {"F1": -0.62, "F2": -0.78, "F3": -0.69}, "mean_basin_volumes_Å3": {"Cs": 37.7, "Zn": 8.4, "Rh": 12.1, "F": 14.0}}, "ground_state": {"method": "r²SCAN", "program": "our DFT code", "energy_above_hull_meV_per_atom": 0, "magnetic_order": "none"}, "run_times": {"this_property": ["Our DFT code, r²SCAN single point with Bader charges (18 atoms, 5×5×5 k-mesh): 16 s on 4 vCPUs (AMD EPYC)."]}}